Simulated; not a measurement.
{"formula": "In5GaS7", "space_group": "P2_1/m", "property": "electric field gradients and quadrupole couplings", "method": {"name": "r²SCAN", "program": "dft", "known_error": "In our tests on 74 crystals, 83 quadrupole couplings of various elements lay typically 10% from the measured ones, and within 25% four times in five, though small ones can be far off."}, "notes": ["The gradients are for atoms at rest. Vzz is the tensor's principal value of largest size. A coupling is the size of eQVzz/h, for the isotope's tabulated quadrupole moment Q (Stone, IAEA, INDC(NDS)-0833, 2021). A site's number counts its element's sites in the structure's order.", "Spin–orbit coupling is left out, which can move the gradients at and beside In. In our tests it moved some heavy elements' by next to nothing, and Bi's in Bi₂Se₃ by over half."], "caution": "Some of these results are doubtful; see the notes after them.", "structure": {"cell": {"a": 9.117, "b": 3.886, "c": 17.179, "beta": 101.75}, "sites": [["In", "2e", 0.0253, 0.25, 0.105], ["In", "2e", 0.0782, 0.25, 0.6308], ["In", "2e", 0.327, 0.25, 0.9683], ["In", "2e", 0.6435, 0.25, 0.4513], ["In", "2e", 0.8145, 0.25, 0.6884], ["Ga", "2e", 0.4663, 0.25, 0.7805], ["S", "2e", 0.1165, 0.25, 0.8461], ["S", "2e", 0.1674, 0.25, 0.5004], ["S", "2e", 0.2453, 0.25, 0.2273], ["S", "2e", 0.5347, 0.25, 0.0916], ["S", "2e", 0.5592, 0.25, 0.5903], ["S", "2e", 0.7407, 0.25, 0.3173], ["S", "2e", 0.8315, 0.25, 0.9685]], "relaxed_in": "r²SCAN", "starting_structure": "a guess, made by putting other elements into another crystal's structure, and relaxing or resizing it with learned potentials"}, "values": {"sites": {"In1": {"Vzz_1e21_V_per_m2": 4.79, "asymmetry": 0.47, "isotope": "115In", "quadrupole_coupling_size_MHz": 89.5, "highest_NQR_line_MHz": 14.6}, "In2": {"Vzz_1e21_V_per_m2": -17.3, "asymmetry": 0.12, "isotope": "115In", "quadrupole_coupling_size_MHz": 323, "highest_NQR_line_MHz": 53.7}, "In3": {"Vzz_1e21_V_per_m2": -11.0, "asymmetry": 0.28, "isotope": "115In", "quadrupole_coupling_size_MHz": 206, "highest_NQR_line_MHz": 34.1}, "In4": {"Vzz_1e21_V_per_m2": 2.47, "asymmetry": 0.16, "isotope": "115In", "quadrupole_coupling_size_MHz": 46.2, "highest_NQR_line_MHz": 7.68}, "In5": {"Vzz_1e21_V_per_m2": -14.4, "asymmetry": 0.38, "isotope": "115In", "quadrupole_coupling_size_MHz": 270, "highest_NQR_line_MHz": 44.4}, "Ga": {"Vzz_1e21_V_per_m2": 2.36, "asymmetry": 0.2, "Vzz_axis": "at 74° to its shortest bond (to S)", "isotope": "69Ga", "quadrupole_coupling_size_MHz": 9.74, "highest_NQR_line_MHz": 4.9}, "S1": {"Vzz_1e21_V_per_m2": -3.95, "asymmetry": 0.42, "isotope": "33S", "quadrupole_coupling_size_MHz": 6.63, "highest_NQR_line_MHz": 3.41}, "S2": {"Vzz_1e21_V_per_m2": -3.21, "asymmetry": 0.84, "isotope": "33S", "quadrupole_coupling_size_MHz": 5.39, "highest_NQR_line_MHz": 2.99}, "S3": {"Vzz_1e21_V_per_m2": -4.89, "asymmetry": 0.16, "isotope": "33S", "quadrupole_coupling_size_MHz": 8.21, "highest_NQR_line_MHz": 4.12}, "S4": {"Vzz_1e21_V_per_m2": -2.68, "asymmetry": 0.54, "isotope": "33S", "quadrupole_coupling_size_MHz": 4.5, "highest_NQR_line_MHz": 2.36}, "S5": {"Vzz_1e21_V_per_m2": 4.25, "asymmetry": 0.03, "isotope": "33S", "quadrupole_coupling_size_MHz": 7.13, "highest_NQR_line_MHz": 3.57}, "S6": {"Vzz_1e21_V_per_m2": -3.74, "asymmetry": 0.35, "isotope": "33S", "quadrupole_coupling_size_MHz": 6.27, "highest_NQR_line_MHz": 3.2}, "S7": {"Vzz_1e21_V_per_m2": 2.4, "asymmetry": 0.97, "isotope": "33S", "quadrupole_coupling_size_MHz": 4.03, "highest_NQR_line_MHz": 2.31}}}, "ground_state": {"method": "r²SCAN", "program": "dft", "energy_above_hull_meV_per_atom": 67, "magnetic_order": "none"}, "notes_on_the_results": {"notes": ["By Löwdin's projections, Ga's p orbital along the axis of Vzz holds 0.27 electrons, and the two across it 0.33 each on average. These counts move charge from anions to cations, so they compare only between sites with like neighbours, and to about 0.03 electron. In our tests an imbalance of under 0.2 electron followed the gradient poorly.", "Where the asymmetry is near 1, Vzz's sign and axis say little.", "The remaining notes are on the crystal's structure and ground state.", "At its size, the gap in r²SCAN is typically 20 to 40% too narrow, by our tests, and can be under half the real one."]}, "run_times": {"this_property": ["r²SCAN single point with electric field gradients (26 atoms, 72 k-points): 12 s on 16 vCPUs (AMD EPYC).", "r²SCAN single point (26 atoms, 72 k-points): 21 s on 16 vCPUs (AMD EPYC).", "Together these used 8.8 vCPU-minutes."]}}